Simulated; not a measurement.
{"title": "On LaCl₃(10-10), one La atom takes 1 py", "sort": "ligand addition", "process": "A model of a step in thermal atomic layer etching. Materials and reagents are varied systematically, so this pair needn't be a known or workable etch.", "surface": "LaCl₃(10-10). The reacting atom is one of the top La atoms, chosen for its low coordination. It starts with 8 Cl as neighbours, of which no Cl is terminal.", "notation": "Each energy is that of its equation's right side less the left, so it's negative where energy is released. What isn't in square brackets is a gas. py is pyridine.", "series": [{"series": "On chlorides, heavier halides and chlorinated surfaces, a metal atom takes 1 py", "what_changes": "the surface", "here": "LaCl₃(10-10)"}, {"series": "On LaCl₃(10-10), one La atom takes 1 of a neutral base", "what_changes": "the ligand", "here": "py"}, {"series": "On LaCl₃(10-10), one La atom takes one py after another", "what_changes": "their number", "here": 1}], "method": {"slab": "The slab was cut from the crystal, at r²SCAN+rVV10's lattice, as a stoichiometric and nonpolar one whose ending the learned potential PET-MAD chose. Both its sides were relaxed in r²SCAN+rVV10 before its lowest atoms were held. For this record DFT relaxed all but the 24 held atoms of the slab's 96 (La₂₄Cl₇₂), in a periodic cell of 14.92 by 15.09 Å at 60° (1.96 nm²) that is 32.5 Å high.", "dft": "Plane-wave PAW DFT in our DFT code, with a cutoff of 570 eV (around which the plane waves fade out), the Γ point alone, Gaussian smearing of 0.02 eV and a dipole correction. Each gas is one molecule in a box, at the same cutoff. Structures were converged on r²SCAN+rVV10's own forces, to 0.03 eV/Å unless a doubt says otherwise, by our optimiser, in which a learned potential only chooses the next point. Each energy is then a single point with a search for lower electronic states, magnetic ones included. The values in HSE06-D3(BJ), rev-vdW-DF2, RPBE and ωB97M-V are such single points on r²SCAN+rVV10's structures, and not those methods' own minima or saddles. RPBE has no dispersion term, so can put a state that dispersion binds, as it does a large adsorbed molecule, far too high.", "search": "Each changed surface was searched with the potential PET-MAD-S 1.6, learned from r²SCAN without spin, with D3(BJ) added, in 144 to 480 relaxations from random starts, short hot dynamics, ligands placed anew and hops of anions. Only forms in which every ligand is whole and bonded to the reacting atom, and no other metal atom has moved by over 1.6 Å, were counted. Those counts include a deeper search, from new starts and with more moves of anions, for the surface without its La atom and 3 Cl. The vacancy was also searched without the limit on moves, which gained 0.1 eV at most. Molecules' shapes and spins were searched with the learned potential OrbMol-v2. DFT relaxed the lowest one or few of each, and its own lowest is given. A lower form may exist.", "crystal": "The bulk crystal is LaCl₃ in the space group P6_3/m, relaxed in r²SCAN+rVV10, with a 4×4×5 mesh of k-points."}, "known_errors": ["This sort of step hasn't been checked against measurements on surfaces.", "A search with twice the effort and another seed led DFT to a form of one of the changed surfaces over 0.1 eV lower in 11 of 46 repeated cases (by up to 1.33 eV). Those repeats were made without any deeper search. On halides, slabs with 1.5 to 2.1 times the atoms changed 12 cases' energies by 0.076 eV on average (2.1% of their mean size), and by at most 0.22. VASP, on the same structures and where it found the same total moments, changed 26 cases' energies by 0.035 eV on average (1.3% of their mean size), and by at most 0.18. A finer k-mesh changed 24 cases' energies by 0.007 eV on average (0.2% of their mean size), and by at most 0.08.", "With two or more ligands on the atom, one search alone can miss a far lower form. ", "Molecules and crystals passed our check of the changes between like cases, against measured or tabulated enthalpies, which include the vibrations that these energies lack. r²SCAN+rVV10's mean errors, with their shares of the enthalpies' mean size, were 0.17 eV (5%) for 19 sublimations of halides, 0.10 eV (9%) for 13 gaseous dimers and adducts, 0.31 eV (33%) for 9 gas reactions that each exchange two to four F for Cl (half of it from InF₃ alone) and 0.33 eV (35%) for 4 reactions that form gaseous acetylacetonates. In the first two groups its values mostly lie above the enthalpies. On r²SCAN+rVV10's structures the four shares were 4, 8, 50 and 52% in HSE06-D3(BJ); 11, 10, 39 and 46% in rev-vdW-DF2; 43, 42, 41 and 53% in RPBE; 4, 5, 35 and 24% in ωB97M-V.", "Energies are electronic ones, extrapolated to no smearing, with no zero-point, thermal or entropy terms and no spin–orbit coupling. They hold for this slab and coverage, and the slab's size wasn't varied for this case.", "These are differences between minima. No barrier was calculated, nor any decomposition of the ligands, and each gas is the one written molecule, though some would condense or form larger ones."], "values": [{"quantity": "energy to take up the last ligand", "definition": "[the starting surface] + pyridine → [the surface with 1 py on its La atom]", "eV": {"r²SCAN+rVV10": -1.29, "HSE06-D3(BJ)": -1.33, "rev-vdW-DF2": -1.2, "RPBE": -0.47, "ωB97M-V": -1.37}, "agreement": "The 4 methods with dispersion agree on the sign, and span 0.17 eV, or 13% of r²SCAN+rVV10's value. RPBE, without dispersion, has the same sign as r²SCAN+rVV10."}, {"quantity": "energy for the atom to leave with its ligands", "definition": "[the surface with 1 py on its La atom] → [the surface without its La atom and 3 Cl] + LaCl₃(py)", "eV": {"r²SCAN+rVV10": 4.84, "HSE06-D3(BJ)": 5.02, "rev-vdW-DF2": 4.38, "RPBE": 1.65, "ωB97M-V": 5.38}, "agreement": "The 4 methods with dispersion agree on the sign, and span 1.00 eV, or 21% of r²SCAN+rVV10's value. RPBE, without dispersion, has the same sign as r²SCAN+rVV10."}, {"quantity": "energy for the atom to leave as its plain halide", "definition": "[the starting surface] → [the surface without its La atom and 3 Cl] + LaCl₃", "eV": {"r²SCAN+rVV10": 4.93, "HSE06-D3(BJ)": 5.1, "rev-vdW-DF2": 4.51, "RPBE": 2.21, "ωB97M-V": 5.44}, "agreement": "The 4 methods with dispersion agree on the sign, and span 0.93 eV, or 19% of r²SCAN+rVV10's value. RPBE, without dispersion, has the same sign as r²SCAN+rVV10."}, {"quantity": "energy of the whole removal from this site", "definition": "[the starting surface] + pyridine → [the surface without its La atom and 3 Cl] + LaCl₃(py)", "eV": {"r²SCAN+rVV10": 3.56, "HSE06-D3(BJ)": 3.69, "rev-vdW-DF2": 3.18, "RPBE": 1.18, "ωB97M-V": 4.01}, "agreement": "The 4 methods with dispersion agree on the sign, and span 0.83 eV, or 23% of r²SCAN+rVV10's value. RPBE, without dispersion, has the same sign as r²SCAN+rVV10."}, {"quantity": "energy of the whole removal from the bulk crystal", "definition": "[one La atom's share of the bulk crystal] + pyridine → LaCl₃(py)", "eV": {"r²SCAN+rVV10": 2.12, "HSE06-D3(BJ)": 2.24, "rev-vdW-DF2": 1.86, "RPBE": 0.47, "ωB97M-V": 2.37}, "agreement": "The 4 methods with dispersion agree on the sign, and span 0.51 eV, or 24% of r²SCAN+rVV10's value. RPBE, without dispersion, has the same sign as r²SCAN+rVV10."}], "states": {"about": "All of these are r²SCAN+rVV10's, unless a key names another method. An atom's number is its place in the cell, and a bonded neighbour is any atom within about 1.3 times the sum of the covalent radii. A slab's gap and edges are those of the whole thin slab at its k-points, surface states and underside included, so they aren't the material's own. Where a molecule has no bound empty level, its LUMO is a state of its box. The dipole is the whole cell's, and is positive where its positive end is on top. Numbers differ from state to state. Positions are those of the reacting atom, its ligands and their bonded neighbours, or of the atoms around a vacancy, with the vacuum along +z.", "each": [{"state": "the starting surface", "formula": "La₂₄Cl₇₂", "bonded_neighbours_Å": {"La22": "8 Cl at 2.87 to 3.00"}, "bonds_that_tie_it_to_the_surface_Å": {"La22": [2.87, 2.87, 2.89, 2.93, 2.95, 2.95, 3.0, 3.0]}, "bader_charges_e": {"La22": 2.14}, "gap_eV": {"r²SCAN+rVV10": 4.34, "HSE06-D3(BJ)": 5.71}, "band_edges_from_the_vacuum_eV": {"r²SCAN+rVV10": {"highest_filled": -8.01, "lowest_empty": -3.68}, "HSE06-D3(BJ)": {"highest_filled": -8.57, "lowest_empty": -2.87}}, "dipole_e_Å": -0.01, "positions_Å": "La22 11.19 1.09 16.20; Cl56 10.42 -1.09 14.37; Cl57 13.23 -1.09 16.48; Cl65 12.98 1.09 13.88; Cl75 10.42 3.28 14.37; Cl76 13.23 3.28 16.48; Cl77 8.31 1.09 15.90; Cl85 10.32 -1.09 17.85; Cl89 10.31 3.28 17.85"}, {"state": "the surface with 1 py on its La atom", "formula": "La₂₄C₅H₅NCl₇₂", "other_starts_relaxed_by_dft_lie_higher_by_eV": [0.17], "bonded_neighbours_Å": {"La22": "N97 2.64, 8 Cl at 2.94 to 3.05"}, "bonds_that_tie_it_to_the_surface_Å": {"La22": [2.94, 2.94, 2.94, 2.99, 3.02, 3.03, 3.05, 3.05]}, "ligands'_bonds_to_metal_atoms_Å": ["py: N97–La22 2.64"], "rise_from_its_starting_place_Å": 0.2, "bader_charges_e": {"La22": 2.15, "N97": -1.34, "sum over the ligands": 0.08}, "gap_eV": {"r²SCAN+rVV10": 4.26, "HSE06-D3(BJ)": 5.49}, "band_edges_from_the_vacuum_eV": {"r²SCAN+rVV10": {"highest_filled": -7.2, "lowest_empty": -2.94}, "HSE06-D3(BJ)": {"highest_filled": -7.65, "lowest_empty": -2.16}}, "dipole_e_Å": 0.79, "positions_Å": "La22 11.24 1.09 16.41; Cl56 10.43 -1.08 14.43; Cl57 13.23 -1.18 16.49; Cl65 12.97 1.09 13.97; Cl75 10.43 3.27 14.43; Cl76 13.23 3.37 16.48; Cl77 8.33 1.09 15.95; Cl85 10.24 -1.25 17.88; Cl89 10.24 3.43 17.87; N97 12.38 1.09 18.78; C98 11.60 1.10 19.87; C99 12.12 1.11 21.16; C100 13.50 1.12 21.32; C101 14.30 1.12 20.20; C102 13.71 1.10 18.95; H103 10.53 1.09 19.71; H104 11.44 1.12 22.00; H105 13.93 1.14 22.32; H106 15.38 1.12 20.27; H107 14.31 1.09 18.05"}, {"state": "pyridine", "formula": "C₅H₅N", "bader_charges_e": {"N1": -1.24}}, {"state": "the surface without its La atom and 3 Cl", "formula": "La₂₃Cl₆₉", "other_starts_relaxed_by_dft_lie_higher_by_eV": [0.01, 0.19, 0.56], "bonded_neighbours_Å": {"Cl55": "La13 2.77, La14 2.88", "Cl73": "La21 2.77, La20 2.88", "Cl63": "La17 2.80, La16 2.80", "Cl85": "La20 2.76, La16 2.98", "Cl81": "La14 2.76, La17 2.98", "La14": "Cl81 2.76, Cl54 2.85, Cl55 2.88, Cl59 2.89, Cl82 2.90, Cl56 2.90, Cl76 2.94", "La20": "Cl85 2.76, Cl61 2.85, Cl73 2.88, Cl84 2.89, Cl68 2.89, Cl70 2.90, Cl69 2.93", "La16": "9 Cl at 2.80 to 3.09"}, "gap_eV": {"r²SCAN+rVV10": 4.16, "HSE06-D3(BJ)": 5.48}, "dipole_e_Å": 0.16, "positions_Å": "La14 18.58 9.74 15.98; La16 22.20 16.32 14.21; La20 18.58 18.67 15.98; Cl55 17.50 12.23 15.02; Cl63 20.38 14.20 14.05; Cl73 17.50 16.18 15.02; Cl81 20.50 11.62 16.61; Cl85 20.50 16.79 16.61"}, {"state": "LaCl₃(py)", "formula": "LaC₅H₅NCl₃", "bonded_neighbours_Å": {"La1": "N5 2.58, Cl4 2.61, Cl3 2.62, Cl2 2.62"}, "bader_charges_e": {"La1": 2.08, "Cl2": -0.73, "Cl3": -0.73, "Cl4": -0.72, "N5": -1.35}, "homo_lumo_gap_eV": {"r²SCAN+rVV10": 4.02, "HSE06-D3(BJ)": 5.01}, "positions_Å": "La1 8.77 10.89 10.08; Cl2 10.82 10.71 11.70; Cl3 6.49 9.65 10.52; Cl4 8.78 12.78 8.28; N5 9.64 8.95 8.61; C6 10.96 8.69 8.52; C7 11.46 7.70 7.71; C8 10.57 6.94 6.96; C9 9.21 7.20 7.05; C10 8.79 8.21 7.89; H11 11.61 9.31 9.14; H12 12.53 7.52 7.67; H13 10.94 6.15 6.31; H14 8.49 6.62 6.49; H15 7.73 8.44 8.01"}, {"state": "LaCl₃", "formula": "LaCl₃", "bonded_neighbours_Å": {"La1": "Cl3 2.58, Cl4 2.58, Cl2 2.58"}, "bader_charges_e": {"La1": 2.07, "Cl4": -0.69}}]}, "run_times": ["r²SCAN+rVV10 relaxation in our DFT code, with the learned potential PET-MAD choosing the steps, 11 runs (92 to 107 atoms): 38 to 200 s each on 16 vCPUs (AMD EPYC, Intel Xeon).", "r²SCAN+rVV10 single point in our DFT code, with a search for lower electronic states, 11 runs (92 to 107 atoms): 76 to 362 s each on 16 vCPUs (AMD EPYC, Intel Xeon).", "search for low forms with the learned potential PET-MAD and D3(BJ), 5 runs (92 to 107 atoms): 710 to 2,035 s each on 16 vCPUs (AMD EPYC, Intel Xeon).", "search for low forms with the learned potential PET-MAD and D3(BJ) (96 atoms): 1,406 s on 32 vCPUs (AMD EPYC).", "rev-vdW-DF2 single point in our DFT code, with a search for lower electronic states, 4 runs (92 to 107 atoms): 58 to 162 s each on 16 vCPUs (AMD EPYC).", "RPBE single point in our DFT code, with a search for lower electronic states, 4 runs (92 to 107 atoms): 40 to 173 s each on 16 vCPUs (AMD EPYC, Intel Xeon).", "HSE06-D3(BJ) single point in our DFT code, with a search for lower electronic states, 3 runs (92 to 96 atoms): 18 to 22 s each on one H200.", "ωB97M-V single point in our DFT code, with a search for lower electronic states, 2 runs (96 to 107 atoms): 46 to 83 s each on one H100.", "HSE06-D3(BJ) single point in our DFT code, with a search for lower electronic states (107 atoms): 23 s on one H100.", "search for a molecule's low forms with the learned potential OrbMol-v2, 3 runs (4 to 15 atoms): 12 to 45 s each on 8 vCPUs (AMD EPYC, Intel Xeon).", "r²SCAN+rVV10 relaxation of a molecule in our DFT code, with the learned potential OrbMol-v2 choosing the steps, 3 runs (4 to 15 atoms): 17 to 208 s each on 16 vCPUs (AMD EPYC, Intel Xeon).", "r²SCAN+rVV10 single point of a molecule in our DFT code, with a search for lower electronic states, 2 runs (4 to 11 atoms): 38 to 74 s each on 8 vCPUs (AMD EPYC).", "rev-vdW-DF2 single point of a molecule in our DFT code, with a search for lower electronic states, 2 runs (4 to 11 atoms): 26 to 30 s each on 8 vCPUs (AMD EPYC).", "RPBE single point of a molecule in our DFT code, with a search for lower electronic states, 2 runs (4 to 11 atoms): 13 to 16 s each on 8 vCPUs (AMD EPYC).", "HSE06-D3(BJ) single point of a molecule in our DFT code, with a search for lower electronic states, 2 runs (4 to 11 atoms): 31 to 37 s each on 8 vCPUs (AMD EPYC).", "ωB97M-V single point of a molecule in our DFT code, with a search for lower electronic states, 2 runs (4 to 11 atoms): 78 to 92 s each on 8 vCPUs (AMD EPYC).", "ωB97M-V single point in our DFT code, with a search for lower electronic states, 2 runs (92 atoms): 45 to 48 s each on one H200.", "r²SCAN+rVV10 single point of a molecule in our DFT code, with a search for lower electronic states (15 atoms): 81 s on 16 vCPUs (AMD EPYC).", "rev-vdW-DF2 single point of a molecule in our DFT code, with a search for lower electronic states (15 atoms): 198 s on 16 vCPUs (Intel Xeon).", "RPBE single point of a molecule in our DFT code, with a search for lower electronic states (15 atoms): 18 s on 16 vCPUs (AMD EPYC).", "HSE06-D3(BJ) single point of a molecule in our DFT code, with a search for lower electronic states (15 atoms): 31 s on one H100.", "ωB97M-V single point of a molecule in our DFT code, with a search for lower electronic states (15 atoms): 29 s on one H100.", "r²SCAN+rVV10 single point of the bulk crystal in our DFT code, with a search for lower electronic states (8 atoms): 7 s on 16 vCPUs (AMD EPYC).", "rev-vdW-DF2 single point of the bulk crystal in our DFT code, with a search for lower electronic states (8 atoms): 5 s on 16 vCPUs (AMD EPYC).", "RPBE single point of the bulk crystal in our DFT code, with a search for lower electronic states (8 atoms): 5 s on 16 vCPUs (AMD EPYC).", "HSE06-D3(BJ) single point of the bulk crystal in our DFT code, with a search for lower electronic states (8 atoms): 97 s on 16 vCPUs (AMD EPYC).", "ωB97M-V single point of the bulk crystal in our DFT code, with a search for lower electronic states (8 atoms): 18 s on one H200."]}